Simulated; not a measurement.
{"property": "capture of carriers at a defect's level", "host": "wurtzite AlN", "formula": "AlN", "space_group": "P6_3mc", "defect": "W on a site of Al", "symbol": "W_Al", "level": "(0/-1)", "series": ["Capture at the levels of W_Al in wurtzite AlN", "Capture at the (0/-1) level of W_Al in wurtzite AlN, alone and with a neighbouring defect", "Capture at the (0/-1) level of defects on a site of Al in wurtzite AlN", "Capture at the (0/-1) level of W on a cation's site, in several hosts"], "method": "Every value is calculated by DFT, and not measured, in our plane-wave PAW DFT code. Each is under its method's name: the screened hybrid HSE06; DD-r²SCAN, which is r²SCAN with a share of 1/ε∞ = 0.236 of unscreened exact exchange; the middle-range hybrid HISS; or plain r²SCAN, whose gap is too narrow. The cell has 160 sites, on r²SCAN's lattice, with one mean-value k-point and smooth cutoffs centred on 480 eV (HSE06 and HISS) and 510 eV (DD-r²SCAN and r²SCAN). Each charge's start came from a search of many sites, shapes and spins in r²SCAN and HSE06. HSE06 relaxed those starts. To find two states that a downhill path joins, one charge's structure is then given the other charge and relaxed. Each method relaxed both states at those spins, and followed each along the line through the minima, with closed shells kept unpolarised. Lower electronic states were searched for at both minima's structures, and not at the other points. The points take a looser SCF tolerance than the default, which moved a test's energy by under 0.2 meV. Where the carrier leaves its orbital on the defect, the difference of the two curves is extended as a straight line. Levels have Kumagai and Oba's correction (Phys. Rev. B 89, 195205), and count from that method's own band edges. The ions beyond the cell are added, as a second vibration that a point charge displaces, to the relaxation energies, Huang–Rhys factors, light, barriers and cross-sections. Cross-sections follow Alkauskas, Yan and Van de Walle (Phys. Rev. B 90, 075202), on each method's anharmonic curves. All take HSE06's electron–phonon coupling with the bands within 26 meV of the edge, uncorrected for the cell's charge, and a point charge's Sommerfeld factor at HSE06's harmonic mean mass. That analysis is by our own code. There is no spin–orbit coupling, dispersion term, vibrational entropy or narrowing of the gap by vibrations.", "lab_check": {"result": "This kind missed most of the marks that were set before it was compared with measurements. Only its levels passed. The figures are HSE06's, mostly for Si, Ge and GaN, and no gate oxide or silicon nitride was checked.", "levels": "Passed in HSE06 and DD-r²SCAN, and missed in the other two. 55 of 57 were found, and missed by 0.13 eV on average (10% of the gap), and by up to 0.67. DD-r²SCAN's missed by 0.13, HISS's by 0.18 and r²SCAN's by 0.28. Differences within a host missed by 0.14 eV, which is 90% of their mean size, though those over 0.2 eV had the right sign in 93% of pairs. The only three in oxides (Ga₂O₃ and ZnO) were all about 0.4 eV too shallow (34 to 71% of their depth). HSE06's gaps of GaN and AlN are 8% too narrow, and the other hybrids' 5 to 16% too wide. Oxides' gaps may be further off.", "relaxation_energies": "Missed. 20 were too large by 0.17 eV on average (53% of the measured mean), as an offset and not a factor, and the other hybrids' were larger still. In GaN about 0.07 eV of that comes from how the measured ones are defined. Changes within a host were good to 28%, and those over 0.1 eV had the right sign in 96% of pairs. Ten phonon energies were 37% too low, largely as they leave out the ions beyond the cell.", "light": "Missed. All 16 energies were too low, by 0.45 eV on average (17%; DD-r²SCAN's missed by 12% and HISS's by 11%) and by up to 1.3 in ZnO, though changes over 0.2 eV within a host all had the right sign. Ten widths in GaN were within 11% on average, but their order was unreliable.", "cross_sections": "Missed badly. 30 of 44 got a value. The 16 that release under three times their relaxation energy were off by a median factor of 10, and by up to 10⁵. The other 14 were off by a median factor of about 6,000, and by up to 10¹⁰ or more, nearly all too low, as were all 7 at attractive centres.", "barriers": "Missed. The cross-sections' own had a value for only 11, which missed by 0.02 eV on average, or as much as their size. Of the 16 classical barriers on the curves, 8 were under 0.1 eV, and the rest were 0.12 to 2.3 eV. So a high barrier or a small cross-section here doesn't show that the real capture is slow."}, "known_error": "A random sample, of 69 levels of 25 defects, was repeated in HSE06 in a cell about twice as large, at one k-point. In gaps over 2 eV the levels moved by 0.3% of the gap on average, the relaxation energies by 1.5% of their mean and the barriers by 5% of theirs. In narrower gaps those were 1.3%, 7% and 27%, the last mostly in a few cases. Cross-sections typically moved under twofold, but at worst by over 10⁵ (in Ge). By the later, fuller set of those repeats, about one in nine distances between the minima, and one in seven Huang–Rhys factors, moved by 10% or more. Searching 26 crossings in all coordinates changed their barriers by about 20% of their mean, and lowered 5 by over 0.1 eV. In a small cell, VASP's HSE06 repeated 172 sums of the two relaxation energies to 0.3% of their mean in the wider gaps, and to 0.5% in the narrower. In one more it ended in another electronic state, and was 55% higher. A barrier that rests on an extended curve is rough. Searching 47 defects again, with three times the random moves, found a state that was over 0.1 eV lower at 5 of their 154 stable charges (3%), all in oxides.", "definitions": "Q is the mass-weighted distance along the straight line from the higher charge's minimum (x = 0) to the lower's (x = 1). A charge's relaxation energy is its energy at the other's structure above its own minimum. Its phonon energy is from the cell's curvature along Q about that minimum, and its Huang–Rhys factor counts the phonons in its relaxation. A barrier on the curves is the least classical energy at which the two states meet, with the carrier at its band's edge. Tunnelling or a crossing off the line can make a real activation energy far lower, and a repulsive centre's field adds to it. Marcus's is (released − λ)²/4λ, for the mean relaxation energy λ, where the two are within twofold. A capture is inverted if it releases more than the final charge's relaxation energy. Light's energies are vertical ones, between the level and that band's edge. They're given where they lie in the gap and both charges keep the carrier on the defect, and don't show that it glows. A width is at half height, for a Gaussian. It takes one vibration along the line for all those in the cell, and so is narrower than they would give wherever soft and stiff ones both take part. A cross-section is for direct capture by many phonons alone, into one final structure, and is the coefficient over √(3kT/m), with the density-of-states mass. It leaves out capture through excited or hydrogen-like states, other vibrations, Auger capture and light, so a real one can be far larger. The carrier is taken to be in its band, though many oxides trap holes by themselves. A host's atom between the sites, with an empty site beside it, has sometimes just swung aside by about 1 Å, with its bonds whole. A small v is a vacancy.", "notes_with_values_in_HSE06_unless_they_name_another_method": ["Some of these results are doubtful; see the notes after them."], "band_gap_eV": {"HSE06": 5.59, "DD-r²SCAN": 6.65, "HISS": 6.62, "r²SCAN": 4.91}, "level_above_valence_band_eV": {"HSE06": 4.56, "DD-r²SCAN": 5.05, "HISS": 5.07, "r²SCAN": 4.03}, "distance_between_the_minima_u½Å": {"HSE06": 2.78, "DD-r²SCAN": 2.96, "HISS": 2.77, "r²SCAN": 3.09}, "longest_move_of_an_atom_Å": {"HSE06": 0.18, "DD-r²SCAN": 0.2, "HISS": 0.18, "r²SCAN": 0.2}, "part_of_each_relaxation_energy_from_ions_beyond_the_cell_eV": 0.2, "states": [{"charge": 0, "net_spin_μB": 3, "structure_in_HSE06": "One W lies on a 4-fold site of Al, with 4 N at 2.00 to 2.18 Å.", "relaxation_energy_eV": {"HSE06": 0.88, "DD-r²SCAN": 0.99, "HISS": 0.96, "r²SCAN": 0.94}, "phonon_energy_meV": {"HSE06": 29, "DD-r²SCAN": 29, "HISS": 30, "r²SCAN": 27}, "Huang_Rhys_factor": {"HSE06": 25.0, "DD-r²SCAN": 29.0, "HISS": 27.0, "r²SCAN": 29.0}}, {"charge": -1, "net_spin_μB": 4, "structure_in_HSE06": "One W lies on a 4-fold site of Al, with 4 N at 2.03 to 2.17 Å.", "relaxation_energy_eV": {"HSE06": 0.68, "DD-r²SCAN": 0.75, "HISS": 0.73, "r²SCAN": 0.7}, "phonon_energy_meV": {"HSE06": 25, "DD-r²SCAN": 25, "HISS": 26, "r²SCAN": 24}, "Huang_Rhys_factor": {"HSE06": 21.0, "DD-r²SCAN": 23.0, "HISS": 22.0, "r²SCAN": 23.0}}], "electron_capture": {"reaction": "W_Al(0) + e⁻ → W_Al(-1)", "centre": "neutral", "energy_released_eV": {"HSE06": 1.04, "DD-r²SCAN": 1.6, "HISS": 1.55, "r²SCAN": 0.88}, "barrier_on_the_curves_eV": {"HSE06": 0.08, "r²SCAN": 0.02}, "Marcus's_barrier_eV": {"HSE06": 0.02, "DD-r²SCAN": 0.15, "HISS": 0.15, "r²SCAN": 0.0}, "emitted_light_eV": {"HSE06": 0.36, "DD-r²SCAN": 0.85, "HISS": 0.82, "r²SCAN": 0.18}, "its_width_at_0_K_eV": {"DD-r²SCAN": 0.41, "HISS": 0.42}, "absorbed_light_that_frees_the_carrier_eV": {"HSE06": 1.92, "DD-r²SCAN": 2.59, "HISS": 2.51, "r²SCAN": 1.82}, "doubts_on_the_cross_section": "With the coupling at W_Al(0) instead, HSE06 gives 4.4e-16 cm².", "direct_multiphonon_cross_section_at_300_K_cm²": {"HSE06": 5e-15, "DD-r²SCAN": 2.6e-17, "HISS": 4.6e-17, "r²SCAN": 1.8e-14}, "its_range_among_the_hybrids_in_decades": 2.3, "in_HSE06": {"coupling_eV_per_u½Å": 0.044, "coupling_taken_at": "W_Al(-1)", "Sommerfeld_factor_at_300_K": 1.0, "coefficient_at_300_K_cm³_per_s": 1.1e-07, "cross_section_cm²": {"150 K": 5.8e-15, "450 K": 4.9e-15}, "its_activation_energy_near_300_K_eV": 0.0}}, "hole_capture": {"reaction": "W_Al(-1) + h⁺ → W_Al(0)", "centre": "attractive", "energy_released_eV": {"HSE06": 4.56, "DD-r²SCAN": 5.05, "HISS": 5.07, "r²SCAN": 4.03}, "barrier_rests_on_an_extended_curve_in": "HSE06, DD-r²SCAN, HISS and r²SCAN", "barrier_on_the_curves_eV": {"HSE06": "over 2.5", "DD-r²SCAN": "over 2.5", "HISS": "over 2.5", "r²SCAN": "over 2.5"}, "Marcus's_barrier_eV": {"HSE06": "over 2.5", "DD-r²SCAN": "over 2.5", "HISS": "over 2.5", "r²SCAN": "over 2.5"}, "emitted_light_eV": {"HSE06": 3.68, "DD-r²SCAN": 4.06, "HISS": 4.11, "r²SCAN": 3.08}, "its_width_at_0_K_eV": {"HSE06": 0.45, "DD-r²SCAN": 0.49, "HISS": 0.49, "r²SCAN": 0.46}, "absorbed_light_that_frees_the_carrier_eV": {"HSE06": 5.23, "DD-r²SCAN": 5.8, "HISS": 5.8, "r²SCAN": 4.73}, "doubts_on_the_cross_section": "In HSE06 the capture releases over three times its relaxation energy, where one vibration gives far too little, and other routes usually take over. An attractive centre often captures much faster through its hydrogen-like states.", "direct_multiphonon_cross_section_at_300_K_cm²": {"HSE06": "under 1e-24", "DD-r²SCAN": "under 1e-24", "HISS": "under 1e-24", "r²SCAN": "under 1e-24"}, "in_HSE06": {"coupling_eV_per_u½Å": 0.0044, "coupling_taken_at": "W_Al(0)", "Sommerfeld_factor_at_300_K": 16.0}}, "agreement_between_methods": {"the_level_lies": {"in the gap's upper half": "HSE06, DD-r²SCAN, HISS and r²SCAN"}, "the_lower_barrier_on_the_curves_is": {"the electron's": "HSE06, DD-r²SCAN, HISS and r²SCAN"}, "the_electron's_capture_is": {"inverted": "HSE06, DD-r²SCAN, HISS and r²SCAN"}, "the_hole's_capture_is": {"inverted": "HSE06, DD-r²SCAN, HISS and r²SCAN"}, "range_of_λ_among_the_hybrids_as_percent_of_its_mean": 11}, "atoms_in_HSE06": {"orbital_that_takes_the_carrier": "By Löwdin's projections at x = 0.5 and one k-point, which can make like atoms differ, it has 51% on W1 (mostly d), 8% on N2 (mostly p), 6% on Al3 (mostly p) and 6% on N1 (mostly p), and 2% on the half of the atoms that is furthest from the defect.", "bonds_and_near_distances_that_change_most_Å_from_0_to_-1": ["N2–W1 1.998 → 2.160", "N3–W1 2.021 → 2.094", "Al2–N3 1.900 → 1.852", "Al3–N5 1.869 → 1.916", "Al1–N1 1.892 → 1.847", "Al4–N6 1.885 → 1.925"], "columns": "atom | place at x = 0, in Å from the defect's middle | move to x = 1, in Å | moments at x = 0 and 1, in μB | Bader charges likewise", "nearest_atoms": ["W1 | 0.00 0.00 0.00 | -0.01 0.18 0.00 | 1.91 2.44 | 1.58 1.20", "N1 | -1.50 1.12 -0.68 | -0.13 0.02 -0.07 | 0.11 0.14 | -2.23 -2.32", "N2 | 0.22 -1.87 -0.68 | 0.01 0.00 0.03 | 0.10 0.13 | -2.23 -2.34", "N3 | 0.19 0.11 2.01 | 0.01 -0.04 0.07 | 0.09 0.12 | -2.24 -2.31", "N4 | 1.81 1.05 -0.61 | 0.07 -0.02 -0.04 | 0.12 0.13 | -2.31 -2.34", "Al1 | -2.92 0.07 0.01 | -0.01 -0.01 0.00 | 0.10 0.11 | 2.48 2.47", "Al2 | 0.16 -1.72 2.52 | 0.02 -0.01 0.00 | 0.04 0.04 | 2.48 2.48", "Al3 | -1.40 2.87 -0.01 | 0.04 -0.06 0.02 | 0.02 0.10 | 2.48 2.48", "Al4 | 1.74 2.81 -0.01 | -0.05 -0.06 0.01 | 0.02 0.08 | 2.48 2.48", "N5 | -2.95 3.72 -0.60 | 0.01 0.00 0.02 | 0.00 0.01 | -2.48 -2.48", "N6 | 3.29 3.71 -0.59 | -0.02 -0.02 0.01 | 0.01 0.01 | -2.48 -2.48"]}, "curves_in_HSE06": {"columns": "x | Q in u½Å | the cell's energy in eV above its own minimum, of W_Al(0) | of W_Al(-1). Brackets mark a point that the curve leaves out, as one charge's electrons are changing their state there or before it, and a dash one that wasn't obtained.", "points": ["-1.70 | -4.73 | 2.600 | –", "-1.27 | -3.53 | 1.409 | (2.523)", "-0.85 | -2.38 | 0.616 | 1.599", "-0.44 | -1.21 | 0.153 | 0.947", "0.00 | 0.00 | 0.000 | 0.476", "0.25 | 0.70 | 0.047 | 0.279", "0.50 | 1.39 | 0.183 | 0.130", "0.75 | 2.09 | 0.401 | 0.034", "1.00 | 2.78 | 0.681 | 0.000", "1.51 | 4.21 | (1.256) | 0.162", "1.97 | 5.49 | – | 0.618", "2.44 | 6.79 | – | 1.412", "2.92 | 8.14 | – | 2.613"]}, "host_crystal": {"primitive_cell_Å": ["3.1071 0.0000 0.0000", "-1.5536 2.6908 0.0000", "0.0000 0.0000 4.9789"], "supercell_matrix": [[-4, 0, 0], [1, -2, 2], [2, 5, 0]], "nearest_image_Å": 12.4, "means_over_directions_in_r²SCAN": {"optical_permittivity": 4.24, "static_permittivity": 8.23, "mean_longitudinal_optical_phonon_meV": 113}, "masses_of_one_band_and_valley_in_HSE06": {"electron": {"density_of_states": 0.3, "harmonic_mean": 0.3}, "hole": {"density_of_states": 1.6, "harmonic_mean": 0.64}}}, "notes_on_the_results": {"notes_with_values_in_HSE06_unless_they_name_another_method": ["In the search for starts W_Al(0) had another spin within 0.1 eV, so its spin is undecided."]}, "run_times": ["HSE06 relaxation and search for lower electronic states in our DFT code, 3 runs (160 atoms): 22 to 32 s each on one H100.", "HSE06 in our DFT code: both charges' relaxations, the points of both curves, and the searches for lower electronic states (160 atoms): 155 s on one H100.", "HSE06 relaxation of the perfect supercell, and band edges in the primitive cell, in our DFT code (160 atoms): 16 s on one H200.", "HSE06 electron–phonon couplings with the band edges in our DFT code (160 atoms): 107 s on one H100.", "DD-r²SCAN in our DFT code: both charges' relaxations, the points of both curves, and the searches for lower electronic states (160 atoms): 263 s on one H100.", "DD-r²SCAN relaxation of the perfect supercell, and band edges in the primitive cell, in our DFT code (160 atoms): 17 s on one H200.", "HISS in our DFT code: both charges' relaxations, the points of both curves, and the searches for lower electronic states (160 atoms): 214 s on one H100.", "HISS relaxation of the perfect supercell, and band edges in the primitive cell, in our DFT code (160 atoms): 34 s on one H200.", "r²SCAN in our DFT code: both charges' relaxations, the points of both curves, and the searches for lower electronic states (160 atoms): 632 s on 32 vCPUs (AMD EPYC 9755).", "r²SCAN relaxation of the perfect supercell, and band edges in the primitive cell, in our DFT code (160 atoms): 12 s on one H200."]}